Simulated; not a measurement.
{"formula": "Sc2AuGe", "space_group": "P2_1/m", "property": "relaxed structure and formation energy", "method": {"name": "r²SCAN", "program": "our DFT code", "known_error": "On alloys and other crystals with few anions or none in our tests, it missed measured formation enthalpies by 0.05 eV per atom and volumes by 1.5% on average. Its competing phases and elements may have used any of our builds. Put on one zero, their energies agreed within 0.13 meV per atom in nine of ten, but about one magnetic run in fifty ended in another state."}, "notes": ["A learned potential took the relaxation's first steps, and DFT finished it. No distortion of lower symmetry was looked for, except any that an order of spins or orbitals brings, so the crystal may be unstable against one.", "The values with spin–orbit coupling rest on a further run, with no atom moved. All the others leave it out. In our tests on six compounds, our DFT code and VASP differed by 0.01 eV per atom on average in the coupling's effect on the formation energy.", "The hull is built from a list of measured and predicted phases of these elements, in the same method. Most of those were relaxed by a learned potential and then loosely by DFT, which in a few left the potential's cell as it was.", "In our tests the cohesive energies of 22 transition metals missed by 0.4 eV per atom on average, and a compound carries its elements' errors in proportion.", "The states at the Fermi level are averaged over about 0.1 eV.", "A label such as Sc1 counts that element's sites, in the structure's order.", "The formation energy is relative to hcp Sc (ferromagnetic in r²SCAN, unlike the real metal; the moments lower that metal by about 40 meV per Sc atom), fcc Au and diamond Ge.", "Our list of phases has no other structure of this formula, so none was compared."], "values": {"formation_energy_eV_per_atom": -0.864, "energy_above_hull_meV_per_atom": 41, "cohesive_energy_eV_per_atom": 4.7, "band_gap_eV": 0.0, "states_at_fermi_level_per_eV_per_atom": 0.68, "unenhanced_sommerfeld_coefficient_mJ_per_K2_per_mol_of_atoms": 1.6, "density_g_per_cm3": 7.48, "volume_Å3_per_atom": 19.94, "magnetic_order": "none", "formation_energy_with_spin_orbit_eV_per_atom": -0.888, "band_gap_with_spin_orbit_eV": 0.0, "states_at_fermi_level_with_spin_orbit_per_eV_per_atom": 0.64, "dimensions_of_bonding": 3, "is_polar": false, "nearest_neighbours_Å": {"Au–Ge": 2.74, "Sc–Au": 2.81, "Sc–Ge": 2.81}, "neighbours": {"Sc1": "4 Ge (1 at 2.81, 2 at 2.85 and 1 at 3.01 Å), 3 Au (2 at 2.83 and 1 at 3.03 Å) and 6 Sc (2 at 3.57, 2 at 3.58 and 2 at 3.59 Å)", "Sc2": "4 Au (1 at 2.81, 2 at 2.83 and 1 at 3.03 Å), 3 Ge (2 at 2.84 and 1 at 3.01 Å) and 6 Sc (4 at 3.57 and 2 at 3.58 Å)", "Au": "2 Ge at 2.74 Å and 7 Sc (1 at 2.81, 4 at 2.83 and 2 at 3.03 Å)", "Ge": "2 Au at 2.74 Å and 7 Sc at 2.81 to 3.01 Å"}, "lowest_mixture_of_other_formulas": [{"formula": "Sc5Ge3", "space_group": "P6_3/mcm", "share_of_atoms": 0.4, "formation_energy_eV_per_atom": -0.919, "structure_is_from": "the Materials Project"}, {"formula": "ScAu2", "space_group": "I4/mmm", "share_of_atoms": 0.338, "formation_energy_eV_per_atom": -0.874, "structure_is_from": "the Materials Project"}, {"formula": "Sc11Au2Ge8", "space_group": "I4/mmm", "share_of_atoms": 0.263, "formation_energy_eV_per_atom": -0.924, "structure_is_by_analogy": true}], "energy_above_that_mixture_meV_per_atom": 41}, "structure": {"cell": {"a": 5.508, "b": 4.11, "c": 7.502, "beta": 110.06}, "sites": [["Sc", "2e", 0.2161, 0.25, 0.4269], ["Sc", "2e", 0.2178, 0.25, 0.9303], ["Au", "2e", 0.6752, 0.25, 0.7938], ["Ge", "2e", 0.6739, 0.25, 0.2937]], "relaxed_in": "r²SCAN", "before_relaxation": {"source": "a calculated one from the Alexandria database", "space_group": "P2_1/m", "cell": {"a": 5.566, "b": 4.183, "c": 7.375, "beta": 109.76}, "sites": [["Sc", "2e", 0.2092, 0.25, 0.4266], ["Sc", "2e", 0.2163, 0.25, 0.9287], ["Au", "2e", 0.6764, 0.25, 0.7936], ["Ge", "2e", 0.6737, 0.25, 0.2933]]}}, "notes_on_the_results": {"notes": ["No lower state came from starting with parallel or opposed spins."]}, "run_times": {"relaxation_and_ground_state": ["The learned potential PET-MAD, first guess at the structure, which DFT may not use (8 atoms): 14 s on 4 vCPUs (AMD EPYC).", "Our DFT code, r²SCAN single point, 9 runs (8 atoms): from 13 s (240 k-points, light settings) to 31 s (210 k-points, spin-polarised, light settings) on 4 vCPUs (AMD EPYC), summing to 3.2 min.", "Our DFT code, r²SCAN single point, 3 runs: from 11 s (8 atoms, 560 k-points) to 19 s (16 atoms, 120 k-points, spin-polarised, light settings) on 16 vCPUs (AMD EPYC), summing to 47 s.", "Our DFT code, r²SCAN relaxation, 2 runs (8 atoms, 5 steps): 13 s (240 k-points) and 20 s (560 k-points) on 16 vCPUs (AMD EPYC).", "Our DFT code, r²SCAN single point with band energies (8 atoms, 270 k-points, bands at 388 k-points): 14 s on 16 vCPUs (AMD EPYC).", "Our DFT code, r²SCAN single point with density of states (8 atoms, 120 k-points, 960-point k-mesh for the density of states): 12 s on 16 vCPUs (AMD EPYC).", "Our DFT code, r²SCAN+SOC single point with density of states (8 atoms, 120 k-points, 960-point k-mesh for the density of states): 39 s on 16 vCPUs (AMD EPYC).", "Together these used 52 vCPU-minutes."]}}